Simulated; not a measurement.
{"formula": "Zn3P2", "space_group": "P4_2/nmc", "property": "relaxed structure and ground state", "method": {"name": "PBEsol", "program": "dft", "in_general": "The crystal is relaxed with density functional theory in a plane-wave PAW code, using PBEsol, a GGA functional, with spin. DFT starts from a learned potential's guess (PET-MAD or PET-OMat) where that lies near the starting structure, and from the starting structure too where the guess goes far. A few collinear magnetic orders are tried wherever a moment survives, and the relaxation keeps the starting symmetry unless such an order lowers it. All this is at 0 K, for perfectly ordered crystals, without zero-point energy, spin–orbit coupling, a Hubbard U or long-range dispersion forces."}, "structure": {"origin_choice": 2, "cell": {"a": 7.975, "c": 11.246}, "sites": [["Zn", "8g", 0.25, 0.0294, 0.1346], ["Zn", "8g", 0.25, 0.5024, 0.394], ["Zn", "8g", 0.25, 0.5293, 0.8602], ["P", "4c", 0.75, 0.25, 0.0014], ["P", "4d", 0.25, 0.25, 0.4957], ["P", "8f", 0.0022, 0.9978, 0.25]], "relaxed_in": "PBEsol", "starting_structure": "a measured one from the Crystallography Open Database", "before_relaxation": {"space_group": "P4_2/nmc", "origin_choice": 2, "cell": {"a": 8.078, "c": 11.397}, "sites": [["Zn", "8g", 0.25, 0.0325, 0.1334], ["Zn", "8g", 0.25, 0.5033, 0.3962], ["Zn", "8g", 0.25, 0.5324, 0.8568], ["P", "4c", 0.75, 0.25, 0.0029], ["P", "4d", 0.25, 0.25, 0.4943], ["P", "8f", 0.0043, 0.9957, 0.25]]}}, "values": {"volume_Å3_per_atom": 17.88, "density_g_per_cm3": 4.79, "formation_energy_eV_per_atom": -0.172, "band_gap_eV": 0.25, "least_direct_gap_eV": 0.25, "magnetic_order": "none"}, "measured": ["Measured at an unlisted temperature: a = 8.078 Å and c = 11.397 Å (Zhurnal Strukturnoi Khimii 45, 889, 2004; COD 1539991). The relaxed volume is 3.8% smaller. In the measured cell, the relaxed fractional coordinates put every atom within 0.05 Å of its measured place."], "notes_on_the_results": {"notes": ["Relaxed Zn₃P₂: space group P4_2/nmc, 40 atoms in the primitive cell, 17.88 Å³ per atom, 4.79 g/cm³", "Neighbours: Zn1 has 4 P (1 at 2.35, 2 at 2.38 and 1 at 2.70 Å) and 3 Zn (1 at 2.93 and 2 at 2.99 Å) [ZnP₄ tetrahedron, uneven bonds, angles 103 to 116°]. Zn2 has 4 P (1 at 2.31, 1 at 2.32 and 2 at 2.55 Å) and 5 Zn (1 at 2.93, 2 at 2.99 and 2 at 3.03 Å) [ZnP₄ tetrahedron, uneven bonds, angles 101 to 119°]. Zn3 has 4 P (1 at 2.35, 2 at 2.38 and 1 at 2.70 Å) and 2 Zn at 3.03 Å [ZnP₄ tetrahedron, uneven bonds, angles 102 to 116°]. P1 has 6 Zn (2 at 2.31, 2 at 2.35 and 2 at 2.70 Å). P2 has 6 Zn (2 at 2.32, 2 at 2.35 and 2 at 2.70 Å). P3 has 6 Zn (4 at 2.38 and 2 at 2.55 Å).", "Formation energy: −0.172 eV per atom, from hcp Zn (space group P6_3/mmc) and black P (space group Cmce; measured enthalpies usually start from red P or else from white P, which lies higher).", "Magnetism: no moments survive from a start with parallel spins.", "Band gap (PBEsol): 0.25 eV, direct, at Γ."]}, "run_times": {"this_calculation": ["The learned potential PET-MAD, first guess at the structure, which DFT may not use (40 atoms): 10 s on 4 vCPUs (AMD EPYC).", "PBEsol single point, 3 runs (40 atoms): from 15 s (36 k-points, light settings) to 47 s (18 k-points, spin-polarised) on 4 vCPUs (AMD EPYC), summing to 94 s.", "PBEsol single point (40 atoms, 36 k-points, spin-polarised, light settings): 10 s on 16 vCPUs (AMD EPYC).", "PBEsol relaxation (40 atoms, 36 k-points, 6 steps): 37 s on 16 vCPUs (AMD EPYC).", "PBEsol single point with band energies (40 atoms, 36 k-points, bands at 42 k-points): 23 s on 16 vCPUs (AMD EPYC).", "PBEsol single point with band energies (40 atoms, 36 k-points, bands at 4 k-points): 29 s on 4 vCPUs (AMD EPYC).", "Together these used 28 vCPU-minutes."]}}